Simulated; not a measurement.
{"formula": "RbLaIn2Br6", "space_group": "R3", "property": "refractive index and optical absorption", "method": {"name": "r²SCAN+rVV10 by independent particles, moved to HSE06's gap, without excitons, local fields, phonons or spin–orbit coupling", "program": "dft", "known_error": "In our tests on 54 crystals with direct gaps over 1.2 eV, it missed the refractive index measured below the gap by 3% on average, while Abbe numbers were about a quarter too high, and absorption near the edge was often only half the measured."}, "notes": ["r²SCAN+rVV10 misplaces the f levels of La, so the transitions from or to them are unreliable.", "The onsets share the error of HSE06's gap. In our tests on 31 oxides and halides of Zn, Cd, Ga, In, Ge, Sn or Sb, HSE06's gap was nearly always narrower than the measured one, by 0.55 eV on average.", "The remaining notes are on the crystal's structure and ground state.", "The gap of a halide in r²SCAN+rVV10 is typically 25 to 35% too narrow, by our tests."], "caution": "Some of these results are doubtful; see the notes after them.", "values": {"refractive_index_at_long_wavelengths": 1.93, "electronic_permittivity": 3.72, "refractive_index_at_589_nm": 2.0, "refractive_index_at_589_nm_by_polarisation": {"across c": 2.01, "along c": 1.98}, "birefringence_at_long_wavelengths": 0.029, "birefringence_at_589_nm": 0.034, "abbe_number": 18, "onset_of_direct_absorption_at_1_per_μm_eV": 4.12, "onset_above_band_gap_eV": 0.23, "onset_of_direct_absorption_at_10_per_μm_eV": 4.31, "direct_absorption_at_589_nm_per_μm": 0, "efficiency_of_an_ideal_solar_cell_0.5_μm_thick_by_direct_absorption_percent": 0.0}, "structure": {"cell": {"a": 8.403, "c": 18.685}, "sites": [["Rb", "3a", 0, 0, 0], ["La", "3a", 0, 0, 0.4704], ["In", "3a", 0, 0, 0.2449], ["In", "3a", 0, 0, 0.765], ["Br", "9b", -0.0029, 0.394, 0.2094], ["Br", "9b", 0.0187, 0.747, 0.3645]], "relaxed_in": "r²SCAN+rVV10", "starting_structure": "a calculated one from the Alexandria database"}, "ground_state": {"method": "r²SCAN+rVV10", "program": "dft", "energy_above_hull_meV_per_atom": 86, "magnetic_order": "none"}, "notes_on_the_results": {"notes": ["Every transition is moved up by 0.85 eV, which makes the least direct gap 4.11 eV, as in HSE06. The band gap in HSE06 is 3.89 eV, and without phonons nothing is absorbed between the two.", "The transition across r²SCAN+rVV10's least direct gap, at Γ, is forbidden or nearly so: its Kane energy 2|p|²/m is under 0.01 eV. The first transition at that point whose mean Kane energy is 1 eV or more lies 0.58 eV higher.", "The polarisations' onsets lie close together: their spread, from where one reaches 1 per μm to where all do, is 0.03 eV.", "Up to 11 eV, the mean ε₂, smoothed by 0.1 eV, has peaks of 4.8 at 4.8 eV, 6.1 at 6.4 eV and 3.7 at 8.5 eV.", "Spin–orbit coupling, which is left out, narrows the band gap by 0.09 eV, and may move the onsets by as much.", "The remaining notes are on the crystal's structure and ground state.", "The crystal's relaxation moved far from the starting structure."]}, "run_times": {"this_property": ["HSE06 single point with band energies (10 atoms, 16 k-points, bands at 3 k-points): 24 s on 16 vCPUs (Intel Xeon).", "r²SCAN+rVV10 single point with independent-particle optics (10 atoms, 50 k-points, 121 bands, k·p interpolation between the k-points): 33 s on 4 vCPUs (Intel Xeon).", "r²SCAN+rVV10 single point with independent-particle optics (10 atoms, 50 k-points, 1 k-point for the optics, 38 empty bands): 35 s on 4 vCPUs (Intel Xeon).", "Together these used 11 vCPU-minutes."]}}